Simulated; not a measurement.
{"series": "CH3CH(CH3)OH* → CH3C(CH3)OH* + H* on Ru(0001)", "what_changes": "the layer that covers the face", "about": "These values are gathered from the members' own records, and the series may have further members that aren't given here. A pair of members is compared in the methods that have both. The methods disagree on it if two put it in opposite orders, each by more than any stated margin, and it's otherwise too close to tell if one is within that margin. Signs are counted likewise. A percentage is null where the mean size is within the margin. Agreement between methods doesn't show that they're right.", "quantities": [{"quantity": "the top above the free molecule, in eV", "methods_and_checks": ["Plane-wave PAW DFT. rev-vdW-DF2 made the structures and vibrations, from starts that learned potentials proposed, and r²SCAN+rVV10, optB88-vdW and RPBE are single points on those structures. optB88-vdW is close kin to rev-vdW-DF2, so their agreement shows little. RPBE has no dispersion, so it binds large fragments too weakly, to the slab and to each other. A star marks what is adsorbed. Energies are electronic, with no zero-point energy unless they say so. PET-MAD ran with D3 dispersion. A covered cell keeps its whole layer, and no barrier to getting through that is counted. Against 15 barriers of small molecules on Ru, Rh, Ir and NiAl, derived from measurements (three are those of functionals that match molecular beams, one of them RPBE), the mean absolute error was 0.41 eV (46% of the mean size) in rev-vdW-DF2, 0.50 (55%) in r²SCAN+rVV10, 0.35 (39%) in optB88-vdW and 0.16 (18%) in RPBE. On average rev-vdW-DF2 put the 7 from the gas 0.56 eV (77%) too low, the 5 splittings on the surface 0.29 eV (31%) too low and the 3 recombinations 0.28 eV (22%) too high. In rev-vdW-DF2, 29 differences between them of over 0.2 eV (0.87 on average) were 58% off, and 86% had the right sign. So rev-vdW-DF2 missed our pass mark (0.2 eV and 25%, with differences under 50% off and 85% right in sign). RPBE met it. Trends between faces are barely tested. No measured case had a halogen, a precursor or a large ligand, or was on Mo or a silicide. That check is of clean faces. Among spectators only two values were checked, water's binding among O on Ru and CO's barrier to burning among O on Rh (with 0.44 of a layer, against the measured 0.5), and the mean absolute error was 0.18 eV (20% of the mean size) in rev-vdW-DF2, 0.33 (37%) in r²SCAN+rVV10, 0.18 (21%) in optB88-vdW and 0.27 (30%) in RPBE. These are too few for a pass."], "members": [{"member": "none", "rev-vdW-DF2": -0.1, "r²SCAN+rVV10": -0.32, "optB88-vdW": -0.05, "RPBE": 1.14}, {"member": "cymene*, 1 in the cell, or 0.6 a nm² (cymene is p-cymene, C10H14)", "note": "Its own record lists doubts.", "rev-vdW-DF2": -0.01, "r²SCAN+rVV10": -0.2, "optB88-vdW": 0.0, "RPBE": 1.29}, {"member": "PhEt*, 2 in the cell, or 1.3 a nm² (PhEt is ethylbenzene, C8H10)", "note": "Its own record lists doubts.", "rev-vdW-DF2": -0.02, "r²SCAN+rVV10": -0.22, "optB88-vdW": -0.01, "RPBE": 1.3}, {"member": "cod*, 2 in the cell, or 1.3 a nm² (cod is 1,5-cyclooctadiene, C8H12)", "note": "Its own record lists doubts.", "rev-vdW-DF2": 0.06, "r²SCAN+rVV10": -0.1, "optB88-vdW": 0.12, "RPBE": 1.33}, {"member": "dmbd*, 2 in the cell, or 1.3 a nm² (dmbd is 2,3-dimethylbutadiene, C6H10)", "note": "Its own record lists doubts.", "rev-vdW-DF2": 0.02, "r²SCAN+rVV10": -0.19, "optB88-vdW": -0.05, "RPBE": 1.3}, {"member": "dmpd*, 2 in the cell, or 1.3 a nm² (dmpd is 2,4-dimethylpentadienyl, C7H11)", "note": "Its own record lists doubts.", "rev-vdW-DF2": 0.05, "r²SCAN+rVV10": -0.14, "optB88-vdW": 0.08, "RPBE": 1.35}, {"member": "hfac*, 2 in the cell, or 1.3 a nm² (hfac is hexafluoroacetylacetonate, C5HO2F6)", "note": "Its own record lists doubts.", "rev-vdW-DF2": -0.48, "r²SCAN+rVV10": -0.7, "optB88-vdW": -0.51, "RPBE": 1.0}, {"member": "(Cp)*, 3 in the cell, or 1.9 a nm² (Cp is cyclopentadienyl, C5H5)", "note": "Its own record lists doubts.", "rev-vdW-DF2": 0.25, "r²SCAN+rVV10": 0.09, "optB88-vdW": 0.26, "RPBE": 1.61}, {"member": "(EtCp)*, 3 in the cell, or 1.9 a nm² (EtCp is ethylcyclopentadienyl, C7H9)", "note": "Its own record lists doubts.", "rev-vdW-DF2": 0.26, "r²SCAN+rVV10": 0.11, "optB88-vdW": 0.22, "RPBE": 1.76}, {"member": "(MeCp)*, 3 in the cell, or 1.9 a nm² (MeCp is methylcyclopentadienyl, C6H7)", "note": "Its own record lists doubts.", "rev-vdW-DF2": 0.14, "r²SCAN+rVV10": -0.03, "optB88-vdW": 0.12, "RPBE": 1.51}, {"member": "chd*, 3 in the cell, or 1.9 a nm² (chd is 1,3-cyclohexadiene, C6H8)", "note": "Its own record lists doubts.", "rev-vdW-DF2": 0.1, "r²SCAN+rVV10": -0.01, "optB88-vdW": 0.06, "RPBE": 1.47}, {"member": "CH2CHCHCH2*, 2 in the cell, or 2.0 a nm²", "note": "Its own record lists doubts.", "rev-vdW-DF2": 0.23, "r²SCAN+rVV10": 0.06, "optB88-vdW": 0.19, "RPBE": 1.63}, {"member": "acac*, 4 in the cell, or 2.5 a nm² (acac is acetylacetonate, C5H7O2)", "note": "Its own record lists doubts.", "rev-vdW-DF2": 0.58, "r²SCAN+rVV10": 0.5, "optB88-vdW": 0.33, "RPBE": 1.44}, {"member": "CH2CHCH2*, 3 in the cell, or 2.9 a nm²", "note": "Its own record lists doubts.", "rev-vdW-DF2": 0.29, "r²SCAN+rVV10": 0.11, "optB88-vdW": 0.27, "RPBE": 1.91}, {"member": "PF3*, 3 in the cell, or 2.9 a nm²", "note": "Its own record lists doubts.", "rev-vdW-DF2": -0.27, "r²SCAN+rVV10": -0.45, "optB88-vdW": -0.3, "RPBE": 1.24}, {"member": "tmm*, 3 in the cell, or 2.9 a nm² (tmm is trimethylenemethane, C4H6)", "rev-vdW-DF2": 1.04, "r²SCAN+rVV10": 0.73, "optB88-vdW": 1.1, "RPBE": 3.11}, {"member": "Me-amd*, 5 in the cell, or 3.1 a nm² (Me-amd is N,N'-dimethylacetamidinate, C4H9N2)", "note": "Its own record lists doubts.", "rev-vdW-DF2": 1.19, "r²SCAN+rVV10": 0.89, "optB88-vdW": 1.17, "RPBE": 3.67}, {"member": "C2H5*, 5 in the cell, or 4.9 a nm²", "note": "Its own record lists doubts. ", "rev-vdW-DF2": 0.83, "r²SCAN+rVV10": 0.7, "optB88-vdW": 0.68, "RPBE": 2.54}, {"member": "CH3*, 6 in the cell, or 5.9 a nm²", "rev-vdW-DF2": 0.68, "r²SCAN+rVV10": 0.62, "optB88-vdW": 0.48, "RPBE": 2.11}], "agreement": {"margin": 0.05, "all methods but RPBE": {"on_each_member's_sign": {"agree": 11, "disagree": 2, "too_close_to_tell": 6}, "on_each_pair's_order": {"agree": 150, "disagree": 1, "too_close_to_tell": 20}}, "all methods": {"on_each_member's_sign": {"agree": 9, "disagree": 8, "too_close_to_tell": 2}, "on_each_pair's_order": {"agree": 139, "disagree": 7, "too_close_to_tell": 25}}, "r²SCAN+rVV10 against rev-vdW-DF2": {"on_each_member's_sign": {"agree": 12, "disagree": 1, "too_close_to_tell": 6}, "on_each_pair's_order": {"agree": 155, "disagree": 0, "too_close_to_tell": 16}, "mean_difference": -0.178, "mean_absolute_difference_as_percent_of_the_mean_size": 51.4, "mean_absolute_difference_in_changes_between_members_as_percent_of_their_mean_size": 14.3}, "optB88-vdW against rev-vdW-DF2": {"on_each_member's_sign": {"agree": 14, "disagree": 0, "too_close_to_tell": 5}, "on_each_pair's_order": {"agree": 152, "disagree": 0, "too_close_to_tell": 19}, "mean_difference": -0.0358, "mean_absolute_difference_as_percent_of_the_mean_size": 17.3, "mean_absolute_difference_in_changes_between_members_as_percent_of_their_mean_size": 18.1}, "RPBE against rev-vdW-DF2": {"on_each_member's_sign": {"agree": 12, "disagree": 3, "too_close_to_tell": 4}, "on_each_pair's_order": {"agree": 146, "disagree": 6, "too_close_to_tell": 19}, "mean_difference": 1.47, "mean_absolute_difference_as_percent_of_the_mean_size": 422.3, "mean_absolute_difference_in_changes_between_members_as_percent_of_their_mean_size": 69.7}}}]}